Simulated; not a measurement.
{"formula": "Hf2RhIn", "space_group": "P4/mmm", "property": "electric field gradients and quadrupole couplings", "method": {"name": "r²SCAN", "program": "dft", "known_error": "In our tests on 74 crystals, none a known magnet or with a U, 83 quadrupole couplings lay typically 10% from the measured ones, but small ones can be far off, and in four salts with nearly degenerate d orbitals Fe's Mössbauer splittings were mostly 1.6 to 3 times too large."}, "notes": ["The gradients are for atoms at rest. Vzz is the tensor's principal value of largest size. A coupling is the size of eQVzz/h, for the isotope's tabulated quadrupole moment Q (Stone, IAEA, INDC(NDS)-0833, 2021).", "Spin–orbit coupling is left out, which can move the gradients at and beside Hf and In. In our tests it moved some heavy elements' by next to nothing, and Bi's in Bi₂Se₃ by over half.", "The gradients are those of the magnetic state, whose order, uneven filling of the orbitals or slight distortion can give a site a gradient or an asymmetry that the structure's symmetry forbids. Where it makes a site's atoms differ, the largest is given. An NQR line leaves out the hyperfine field of that order, which would split it."], "caution": "Some of these results are doubtful; see the notes after them.", "values": {"sites": {"Hf": {"Vzz_1e21_V_per_m2": 2.32, "asymmetry": 0.0, "isotope": "177Hf", "quadrupole_coupling_size_MHz": 189, "highest_NQR_line_MHz": 40.6}, "Rh": {"Vzz_1e21_V_per_m2": -5.07, "asymmetry": 0.0}, "In": {"Vzz_1e21_V_per_m2": -12.6, "asymmetry": 0.0, "Vzz_axis": "along c", "isotope": "115In", "quadrupole_coupling_size_MHz": 235, "highest_NQR_line_MHz": 39.1}}}, "structure": {"cell": {"a": 3.057, "c": 8.271}, "sites": [["Hf", "2g", 0, 0, 0.2179], ["Rh", "1c", 0.5, 0.5, 0], ["In", "1d", 0.5, 0.5, 0.5]], "relaxed_in": "r²SCAN", "starting_structure": "a calculated one from the Alexandria database"}, "ground_state": {"method": "r²SCAN", "program": "dft", "energy_above_hull_meV_per_atom": 104, "magnetic_order": "antiferromagnetic"}, "notes_on_the_results": {"notes": ["By Löwdin's projections, In's p orbital along the axis of Vzz holds 0.98 electrons, and the two across it 0.74 each on average. These counts move charge from anions to cations, so they compare only between sites with like neighbours, and to about 0.03 electron. In our tests such counts followed large changes of a gradient, but not always those of about 10%.", "At Hf and Rh, a coarser mesh of k-points may change the gradient by up to a quarter, or by 0.04 × 10²¹ V/m² where it is small.", "The remaining notes are on the crystal's structure and ground state.", "DFT often gives a metal weak moments that the real one lacks, so this one's may not be real."]}, "run_times": {"this_property": ["r²SCAN single point with electric field gradients, 2 runs (8 atoms, spin-polarised): 97 s (1,350 k-points) and 2.8 min (2,646 k-points) on 16 vCPUs (Intel Xeon).", "r²SCAN single point (8 atoms, 1,350 k-points, spin-polarised): 61 s on 16 vCPUs (AMD EPYC).", "Together these used 87 vCPU-minutes."]}}